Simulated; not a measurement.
{"title": "Sn dissolved in NbC", "series": ["Guests in NbC, between the sites", "Guests in NbC, on the C site", "Guests in NbC, on the Nb site", "Sn in conducting carbides, between the sites", "Sn in conducting carbides, on a metal's site", "Sn in conducting carbides, on a non-metal's site"], "method": "Plane-wave PAW DFT in our DFT code, in a neutral periodic cell of the ideal crystal, of fixed size, at 0 K, with no zero-point energy or spin–orbit coupling. The learned potential PET-OMat-S 1.0 proposed starting structures, and gives none of the values. r²SCAN relaxed them with quicker settings: a 2×2×2 k-mesh, a smearing of 0.2 eV, coarser grids, larger cores for a host's late metals, and plane waves that fade out around 390 eV. r²SCAN's energies are single points at those structures, on a 5×5×5 mesh (interpolated from a coarser one) with that cutoff at 390 eV and a search for lower electronic and magnetic states, and are extrapolated from a smearing of 0.1 eV to none. PBEsol, RPBE and optB86b-vdW gave single points on the coarse mesh, with spin only where r²SCAN has moments and with those structures stretched to each one's own lattice, and take r²SCAN's correction for the mesh.", "definitions": "A solution energy is that of putting one guest atom in the crystal, and is positive where that costs energy. The guest comes from white (β) Sn. A removed host atom goes to a reservoir at either of two limits. Each is where the host meets that pure element (body-centred cubic Nb; diamond) or, if that comes first, where the other element's vacancies cost nothing. Each method has its own limits, which are named as in r²SCAN. These are outer bounds, which ignore antisites, the host's other compounds and any that the guest would form. A relaxation volume is by how much the defect would swell a free crystal, from the cell's pressure. The strain energy is roughly what that swelling would take off the solution energy, and hasn't been taken off. A route's highest saddle includes the making of any vacancy, and so is its activation energy in equilibrium, along its easiest direction. Routes and sites that aren't listed aren't compared, and may be lower.", "known_errors": "These solution energies haven't been checked against measurements. Interstitials' barriers in compounds haven't been checked against measurements. In compounds, activation energies were on average 51% off the measured ones, and 9 of 10 were too high. That misses our mark for the values. In tests, a final mesh 1.6 times as dense moved 9 solution energies by 0.03 eV on average (0.9% of their size, and 0.06 eV at most). Cells of twice the size moved 15 solution energies by 0.05 eV on average (1.4% of their size, and 0.19 eV at most). VASP in our DFT code's place moved 9 solution energies by 0.01 eV on average (0.3% of their size, and 0.03 eV at most).", "doubts": ["Some of these results are doubtful; see the notes after them."], "host": {"name": "NbC", "structure": "rock salt", "space_group": "Fm-3m (225)", "r²SCAN lattice constants, Å": [4.482, 4.482, 4.482], "r²SCAN bulk modulus, GPa": 311, "supercell": "128 sites, at least 12.68 Å from their images", "formation energy, eV per atom": {"r²SCAN": -0.69, "PBEsol": -0.63, "RPBE": -0.61, "optB86b-vdW": -0.65}, "r²SCAN mean Bader charges, e": {"Nb": 1.85, "C": -1.85}, "r²SCAN chemical potentials, in eV from the pure elements'": {"Nb-rich (where C vacancies cost nothing)": {"Nb": -1.32, "C": -0.06}, "C-rich": {"Nb": -1.38, "C": 0.0}}}, "sites": {"on the Nb site": {"solution energy, eV": {"against pure Nb": {"r²SCAN": 5.41, "PBEsol": 5.46, "RPBE": 5.38, "optB86b-vdW": 5.47}, "Nb-rich (where C vacancies cost nothing)": {"r²SCAN": 4.09, "optB86b-vdW": 4.29}, "C-rich": {"r²SCAN": 4.02, "optB86b-vdW": 4.17}}, "agreement": "r²SCAN, PBEsol, RPBE and optB86b-vdW put its value against pure Nb from 5.38 to 5.47 eV, a spread of 2% of r²SCAN's value.", "in r²SCAN": {"guest's nearest atoms' distances, Å": {"C": [2.27, 2.27, 2.27, 2.27, 2.27, 2.27]}, "guest's Bader charge, e": 1.79, "guest's Bader volume, Å³": 11.3, "guest's moment, μB": 0.0, "relaxation volume, Å³": 3.7, "those distances in the perfect crystal, Å": {"C": [2.24, 2.24, 2.24, 2.24, 2.24, 2.24]}, "guest's distance from the site, Å": 0.0, "largest move of a host atom, Å": 0.05, "strain energy of the fixed cell, eV": 0.01, "atoms around the guest (x y z from it, Å)": "C 0.00 -2.27 0.00; C -2.27 0.00 0.00; C 0.00 0.00 -2.27; C 0.00 0.00 2.27; C 0.00 2.27 0.00; C 2.27 0.00 0.00; Nb -2.27 -2.27 0.02; Nb 2.27 -0.01 2.27; Nb 0.01 -2.27 -2.28; Nb -0.01 2.27 2.27; Nb -2.27 0.02 -2.27; Nb 2.27 2.27 -0.01; Nb -2.28 0.00 2.28; Nb 2.28 -2.28 0.00; Nb 0.00 2.28 -2.28; Nb 0.00 -2.28 2.28; Nb -2.28 2.28 0.00; Nb 2.28 0.00 -2.28"}}, "on the C site": {"solution energy, eV": {"against pure C": {"r²SCAN": 7.35, "PBEsol": 7.04, "RPBE": 7.1, "optB86b-vdW": 7.1}, "Nb-rich (where C vacancies cost nothing)": {"r²SCAN": 7.29, "optB86b-vdW": 6.97}, "C-rich": {"r²SCAN": 7.35, "optB86b-vdW": 7.1}}, "agreement": "r²SCAN, PBEsol, RPBE and optB86b-vdW put its value against pure C from 7.04 to 7.35 eV, a spread of 4% of r²SCAN's value.", "in r²SCAN": {"guest's nearest atoms' distances, Å": {"Nb": [2.53, 2.53, 2.53, 2.53, 2.53, 2.53], "C": [3.18, 3.18, 3.18, 3.19, 3.19, 3.19, 3.19, 3.19, 3.19, 3.19, 3.19, 3.19]}, "guest's Bader charge, e": -0.52, "guest's Bader volume, Å³": 18.0, "guest's moment, μB": 0.0, "relaxation volume, Å³": 19.2, "those distances in the perfect crystal, Å": {"Nb": [2.24, 2.24, 2.24, 2.24, 2.24, 2.24]}, "guest's distance from the site, Å": 0.0, "largest move of a host atom, Å": 0.29, "strain energy of the fixed cell, eV": 0.25, "atoms around the guest (x y z from it, Å)": "Nb 2.53 -0.01 -0.01; Nb -2.53 0.01 0.01; Nb -0.02 2.53 -0.01; Nb -0.02 -0.01 2.53; Nb 0.01 -2.53 0.01; Nb 0.01 0.01 -2.53; C 2.25 0.00 2.25; C -0.01 2.25 2.25; C 2.25 2.25 0.00; C 0.00 -2.25 -2.25; C -2.25 -2.25 0.00; C -2.25 0.00 -2.25; C 2.26 -2.26 0.00; C 0.00 -2.26 2.26; C -2.26 0.00 2.26; C 2.26 0.00 -2.26; C -2.26 2.26 0.00; C 0.00 2.26 -2.26"}}, "added, as an interstitial": {"solution energy, eV": {"r²SCAN": 11.35, "PBEsol": 11.22, "RPBE": 11.02, "optB86b-vdW": 11.18}, "agreement": "r²SCAN, PBEsol, RPBE and optB86b-vdW put it from 11.02 to 11.35 eV, a spread of 3% of r²SCAN's value.", "in r²SCAN": {"form": "The guest is on a site of C, 0.09 Å from its centre. An atom of C (2.1 Å from the guest) lies off the sites, 1.35 Å from an atom of C.", "guest's nearest atoms' distances, Å": {"C": [2.1], "Nb": [2.56, 2.56, 2.56, 2.56, 2.56, 2.57]}, "guest's Bader charge, e": -0.16, "guest's Bader volume, Å³": 16.8, "guest's moment, μB": 0.0, "relaxation volume, Å³": 28.9, "atoms around the guest (x y z from it, Å)": "C 0.46 -1.45 -1.45; Nb -0.08 2.56 0.08; Nb 2.55 0.13 0.13; Nb -0.08 0.08 2.56; Nb -0.13 0.29 -2.54; Nb -0.13 -2.54 0.29; Nb -2.56 0.07 0.07; C 2.27 0.13 -2.21; C 2.27 -2.21 0.13; C -2.30 -2.21 0.07; C -2.30 0.07 -2.21; C 2.21 2.32 0.06; C 2.21 0.06 2.32; C -0.06 2.37 -2.22; C -0.06 -2.22 2.37; C -0.18 -2.29 -2.29; C -0.05 2.30 2.30; C -2.30 2.31 0.06; C -2.30 0.05 2.31", "strain energy of the fixed cell, eV": 0.56}}}, "compared": {"Nb-rich (where C vacancies cost nothing)": {"lowest of these sites": {"r²SCAN": "Nb site", "optB86b-vdW": "Nb site"}, "each route's highest saddle over the guest on its lowest site, eV": {"as an interstitial": {"r²SCAN": 11.01, "optB86b-vdW": 10.86}, "by Nb vacancies": {"r²SCAN": 7.77, "optB86b-vdW": 8.35}, "by C vacancies": {"r²SCAN": 6.04, "optB86b-vdW": 5.56}}, "lowest of these routes": {"r²SCAN": "by C vacancies", "optB86b-vdW": "by C vacancies"}}, "C-rich": {"lowest of these sites": {"r²SCAN": "Nb site", "optB86b-vdW": "Nb site"}, "each route's highest saddle over the guest on its lowest site, eV": {"as an interstitial": {"r²SCAN": 11.07, "optB86b-vdW": 10.98}, "by Nb vacancies": {"r²SCAN": 7.71, "optB86b-vdW": 8.22}, "by C vacancies": {"r²SCAN": 6.23, "optB86b-vdW": 5.93}}, "lowest of these routes": {"r²SCAN": "by C vacancies", "optB86b-vdW": "by C vacancies"}}}, "notes_on_the_results": {"doubts": ["In PBEsol and RPBE, unlike r²SCAN, this ideal crystal would gain by forming vacancies or its elements at any chemical potentials, so they have no values at the limits. In PBEsol that may come only from a slight distortion of the perfect supercell.", "The route as an interstitial has doubts, which its own record lists.", "The route by Nb vacancies has doubts, which its own record lists.", "The route by C vacancies has doubts, which its own record lists."]}, "run_times": ["r²SCAN relaxation of the perfect supercell, in our DFT code (128 atoms): 99 s on 16 vCPUs (AMD EPYC).", "r²SCAN single points at the full cutoff, on the fine mesh with a search for lower electronic states, and on the coarse mesh, in our DFT code (128 atoms): 658 s on 16 vCPUs (AMD EPYC).", "single points in PBEsol, RPBE, optB86b-vdW, in our DFT code (128 atoms): 96 s on 8 vCPUs (AMD EPYC).", "relaxations of a reference crystal or molecule in each functional, in our DFT code, 8 runs (1 to 8 atoms): 4 to 49 s each on 8 vCPUs (AMD EPYC).", "a search for single sites' forms with the learned potential PET-OMat-S 1.0, which only proposes structures, 2 runs (128 atoms): 123 to 127 s each on 4 vCPUs (AMD EPYC).", "r²SCAN relaxations of one site, in our DFT code, 2 runs (128 atoms): 99 to 205 s each on 8 vCPUs (AMD EPYC 9755).", "r²SCAN single points at the full cutoff, on the fine mesh with a search for lower electronic states, and on the coarse mesh, in our DFT code, 7 runs (128 to 129 atoms): 24 to 44 s each on one H100.", "single points in PBEsol, RPBE, optB86b-vdW, in our DFT code, 3 runs (128 to 129 atoms): 15 to 39 s each on one H100.", "a search for forms and paths with the learned potential PET-OMat-S 1.0, which only proposes structures (129 atoms): 999 s on 8 vCPUs (Intel Xeon).", "a stretch of the search for the lowest path, which is many r²SCAN relaxations and elastic bands, in our DFT code, 2 runs (129 atoms): 299 to 317 s each on one H100.", "a search for forms and paths with the learned potential PET-MAD-S 1.6, which only proposes structures (129 atoms): 9,712 s on 8 vCPUs (AMD EPYC)."]}